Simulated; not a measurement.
{"formula": "C2H7GdO8S", "space_group": "P-1", "property": "dielectric response", "method": {"name": "r²SCAN+rVV10 finite displacements for the vibrations and the Born charges, by forces and Berry phases, and HSE06 perturbation theory for the electronic permittivity, at 0 K, in its magnetic order", "program": "dft", "known_error": "In our tests of this method on magnetic insulators in which HSE06 gave a value, most of them with a U, the electronic permittivity was typically 5% from the measured one (12 crystals, whose mean errors reached 10%), and the static one typically 7% (15, many measured at room temperature, whose mean errors reached 21%), but no tested crystal was molecular or hydrogen-bonded or was made of layers or chains."}, "notes": ["Perturbation theory here doesn't take r²SCAN with spin, so the electronic permittivity is HSE06's, on the same structure.", "Harmonic stretches of bonds to H lie several per cent above the real ones.", "Any group that turns in the real crystal, and would add to the static permittivity, is held here in one orientation.", "The indices and the reflectance, at normal incidence, hold well below the gap and above the vibrations, and the polarisability is by Clausius and Mossotti's relation. A single permittivity is a mean over directions, and the single index and the reflectance follow from the mean electronic permittivity. The principal indices are listed lowest first, and the birefringence is their spread.", "Tensors have x along a and y in the plane of a and b, and a Born tensor is that of the atom at its site's listed position, with a row for each direction of the field. An element's sites are numbered in the structure's order.", "The listed frequencies are harmonic, at Γ and transverse, with each degenerate set given once. Stability away from Γ wasn't calculated.", "The remaining notes are on the crystal's structure and ground state.", "The gap in r²SCAN+rVV10 is typically 20 to 30% too narrow, by our tests.", "r²SCAN+rVV10 can choose the wrong magnetic order, or give one to a crystal that really has none."], "caution": "The crystal's structure or ground state is in some doubt; see the notes after the results.", "values": {"static_permittivity": 6.22, "electronic_permittivity": 2.64, "ionic_permittivity": 3.58, "refractive_index": 1.62, "principal_refractive_indices": [1.582, 1.637, 1.652], "birefringence": 0.07, "reflectance_below_the_gap": 0.057, "electronic_polarisability_Å3_per_formula_unit": 14.5, "static_permittivity_tensor": [[6.54, -0.42, 0.2], [-0.42, 6.57, -0.13], [0.2, -0.13, 5.55]], "electronic_permittivity_tensor": [[2.68, 0, 0.09], [0, 2.68, 0.03], [0.09, 0.03, 2.55]], "born_charges_e": [{"site": "Gd", "mean": 4.06, "tensor": [[4.33, 0, -0.08], [-0.06, 4.06, -0.01], [0.2, 0, 3.8]]}, {"site": "H1", "mean": 0.62, "tensor": [[0.42, 0.19, 0.08], [0.21, 0.94, 0.45], [0.05, 0.33, 0.5]]}, {"site": "H2", "mean": 0.68, "tensor": [[0.73, -0.03, 0.43], [-0.03, 0.25, 0], [0.62, -0.03, 1.05]]}, {"site": "H3", "mean": 0.6, "tensor": [[0.69, -0.09, -0.24], [-0.08, 0.43, -0.02], [-0.35, 0, 0.68]]}, {"site": "H4", "mean": 0.59, "tensor": [[1.0, 0.18, -0.02], [0.12, 0.4, -0.01], [-0.13, -0.07, 0.38]]}, {"site": "H5", "mean": 0.1, "tensor": [[0.11, 0.05, -0.06], [0.06, 0.11, -0.1], [0, -0.11, 0.08]]}, {"site": "H6", "mean": 0.18, "tensor": [[0.24, -0.05, -0.07], [-0.02, 0.22, -0.07], [-0.01, -0.06, 0.08]]}, {"site": "H7", "mean": 0.11, "tensor": [[0.17, -0.05, -0.07], [-0.04, 0.09, 0.02], [-0.02, 0.05, 0.05]]}, {"site": "C1", "mean": 1.81, "tensor": [[1.48, -0.22, 0.92], [-0.21, 2.95, -0.02], [0.84, 0.04, 1.0]]}, {"site": "C2", "mean": -0.33, "tensor": [[-0.6, -0.08, -0.15], [-0.13, -0.19, -0.04], [-0.3, -0.01, -0.21]]}, {"site": "O1", "mean": -1.27, "tensor": [[-1.11, -0.1, -0.09], [-0.1, -1.21, -0.01], [-0.12, 0.05, -1.48]]}, {"site": "O2", "mean": -1.62, "tensor": [[-2.48, 0.77, 0.19], [0.66, -1.35, -0.02], [0.23, -0.03, -1.05]]}, {"site": "O3", "mean": -1.6, "tensor": [[-1.02, 0.12, -0.35], [-0.25, -2.91, -0.32], [-0.36, -0.05, -0.88]]}, {"site": "O4", "mean": -1.6, "tensor": [[-1.5, 0.37, -0.51], [0.79, -2.19, 0.28], [-0.5, 0, -1.1]]}, {"site": "O5", "mean": -1.69, "tensor": [[-1.17, -0.33, 0.33], [-0.37, -2.1, 0.52], [0.32, 0.53, -1.79]]}, {"site": "O6", "mean": -1.16, "tensor": [[-1.25, -0.11, -0.02], [-0.05, -0.9, -0.09], [0.17, -0.08, -1.34]]}, {"site": "O7", "mean": -1.57, "tensor": [[-1.49, 0.03, 0.11], [0.04, -0.95, -0.2], [0.13, -0.21, -2.26]]}, {"site": "O8", "mean": -1.69, "tensor": [[-2.59, -0.75, -0.63], [-0.64, -1.35, -0.25], [-0.51, -0.3, -1.14]]}, {"site": "S", "mean": 3.78, "tensor": [[4.05, 0.09, 0.22], [0.11, 3.68, -0.11], [-0.25, -0.03, 3.62]]}], "infrared_active_frequencies_cm-1": [109, 124, 139, 141, 151, 161, 171, 177, 187, 193, 222, 226, 235, 246, 261, 264, 277, 293, 343, 447, 461, 482, 505, 584, 596, 610, 620, 636, 660, 695, 726, 823, 888, 982, 1002, 1048, 1056, 1096, 1117, 1131, 1369, 1412, 1453, 1503, 1528, 1625, 1635, 3062, 3142, 3201, 3284, 3418, 3506, 3577], "permittivity_that_each_adds": [0.07, 0.24, 0.21, 0.24, 0.15, 0.1, 0.14, 0.23, 0.32, 0.13, 0.14, 0.11, 0.14, 0.17, 0.14, 0.04, 0.13, 0.03, 0.03, 0.01, 0.01, 0.09, 0.09, 0.06, 0.01, 0.02, 0.02, 0.01, 0.01, 0.01, 0.06, 0.03, 0.01, 0.0, 0.0, 0.01, 0.01, 0.08, 0.09, 0.07, 0.0, 0.03, 0.01, 0.01, 0.04, 0.0, 0.0, 0.0, 0.0, 0.0, 0.02, 0.02, 0.0, 0.01], "other_optical_frequencies_cm-1": [82, 88, 98, 116, 127, 140, 143, 147, 159, 165, 174, 182, 197, 210, 236, 238, 250, 255, 262, 270, 307, 350, 448, 464, 507, 514, 591, 594, 608, 619, 645, 676, 690, 758, 828, 888, 990, 1004, 1054, 1056, 1079, 1128, 1132, 1370, 1429, 1445, 1501, 1555, 1634, 1642, 3060, 3141, 3201, 3277, 3414, 3492, 3572], "highest_polar_longitudinal_frequency_cm-1": 3601}, "structure": {"cell": {"a": 6.693, "b": 6.812, "c": 8.557, "alpha": 111.68, "beta": 89.84, "gamma": 107.18}, "sites": [["Gd", "2i", 0.1185, 0.3524, 0.1323], ["H", "2i", 0.0724, 0.9794, 0.7109], ["H", "2i", 0.1155, 0.2038, 0.4268], ["H", "2i", 0.1759, 0.6812, 0.5069], ["H", "2i", 0.4036, 0.6842, 0.4486], ["H", "2i", 0.485, 0.1864, 0.2804], ["H", "2i", 0.4139, 1.0285, 0.8381], ["H", "2i", 0.4531, 0.9486, 0.3354], ["C", "2i", 0.2614, 0.8852, 0.1147], ["C", "2i", 0.4574, 0.0085, 0.2336], ["O", "2i", 0.0032, 0.1811, 0.3411], ["O", "2i", 0.1624, 0.5278, 0.7368], ["O", "2i", 0.1722, 0.6804, 0.0809], ["O", "2i", 0.1811, 0.9801, 0.0401], ["O", "2i", 0.21, 0.2594, 0.8457], ["O", "2i", 0.2524, 0.6254, 0.4119], ["O", "2i", 0.3166, 0.2498, 0.5743], ["O", "2i", 0.4885, 0.4487, 0.1681], ["S", "2i", 0.3005, 0.3986, 0.7473]], "relaxed_in": "r²SCAN+rVV10", "starting_structure": "a measured one from the Crystallography Open Database"}, "ground_state": {"method": "r²SCAN+rVV10", "program": "dft", "energy_above_hull_meV_per_atom": 31, "magnetic_order": "ferromagnetic", "kind_of_order_is_decided_in_this_method": false}, "notes_on_the_results": {"notes": ["Light that passes straight through the layers has indices of 1.635 and 1.638, which differ by 0.004.", "For a field straight across the layers the static permittivity is 5.55. Of the 3.58 that the ions add to the mean permittivity, 0.32 comes from the vibration at 187 cm⁻¹ (kinetic energy 66% O and 17% Gd). The lowest vibration that adds 0.1 or more is at 124 cm⁻¹ (55% O, 14% H, 12% C and 11% Gd), and adds 0.24. The polar vibrations' mean frequency, weighted by what each adds and taken over inverse squares, is 198 cm⁻¹. That leaves out those under 124 cm⁻¹, which together add only 0.07.", "The lowest optical vibration's kinetic energy is 43% O and 39% Gd, and the highest one's 93% H.", "The structure's symmetry forbids piezoelectricity.", "For comparison, the crystal was relaxed again and calculated wholly in PBEsol, without dispersion forces. Its volume there is 0.5% larger. Its gap on the k-mesh is then 3.28 eV. That gives a mean electronic permittivity of 2.92 and a static one of 7.00, with the lowest vibration at 82 cm⁻¹. That relaxation, and any run in PBEsol with phonons or Berry phases, count in this record's times, but not in its values.", "The remaining notes are on the crystal's structure and ground state.", "The magnetic order is undecided, since the lowest states are too close to rank with confidence."]}, "run_times": {"this_property": ["r²SCAN+rVV10 finite-difference Γ-point phonons with their ground state (38 atoms, 36 k-points, spin-polarised): 23 min on 16 vCPUs (AMD EPYC).", "r²SCAN+rVV10 single point with Berry-phase polarisation, 115 runs (38 atoms, 48 k-points, spin-polarised): 13 to 34 s each on 16 vCPUs, summing to 40 min.", "HSE06 single point (38 atoms, 12 k-points, spin-polarised): 21 s on 16 vCPUs (AMD EPYC).", "HSE06 DFPT permittivity and Born charges with their ground state (38 atoms, 12 k-points, further k-points of its own for the field's response, spin-polarised): 7.3 min on 32 vCPUs (Intel Xeon).", "PBEsol single point (38 atoms, 36 k-points, spin-polarised): 10 s on 16 vCPUs (AMD EPYC).", "PBEsol relaxation, 2 runs (38 atoms, spin-polarised): 29 s (36 k-points, 12 steps) and 31 s (120 k-points, 2 steps) on 16 vCPUs (AMD EPYC).", "PBEsol single point with band energies, 2 runs (38 atoms, 120 k-points, spin-polarised): 43 s (bands at 148 k-points) and 44 s (bands at 74 k-points) on 16 vCPUs (AMD EPYC).", "PBEsol DFPT Γ-point phonons, permittivity and Born charges with their ground state (38 atoms, 36 k-points, further k-points of its own for the field's response, spin-polarised): 1.9 min on 16 vCPUs (AMD EPYC).", "Together these used 22 vCPU-hours."]}}